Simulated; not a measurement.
{"material": "amorphous SiO₂/largely crystalline HfO₂ with an oxide layer of 75% Ta and 25% Sn", "family": "dipole layers between amorphous silica and largely crystalline hafnia", "design": {"dopant": "Ta", "codopant": "Sn", "share": 25}, "added_cations_1e14_per_cm2": {"Sn": 1.81, "Ta": 5.44}, "method": "Learned potentials made this structure. NEP89 quenched the two films, and PET-MAD relaxed them, and then, with every mass set to 25 u, melted the middle of the stack at 5000 K, held it at 3200 K for 4.5 ps, cooled it to 1400 K in 9 ps and then to 100 K, and relaxed it. r²SCAN at 500 eV (PAW, Γ point, dipole correction) then relaxed it for up to 12 steps, towards 0.12 eV/Å. Atoms tagged 0 stayed where the potentials put them, and those tagged 2 moved as one body. The undoped stacks' and crystalline oxides' values were calculated beforehand in the DFT code, with the same PAW files. A threshold shift is the vacuum step of a blank, which is the same stack with a layer of HfO₂, less this stack's.", "check_against_measurements": "This method missed its check: for six elements, differences between mean shifts were 0.32 V off, where 0.25 was allowed and predicting no change gives 0.44. That supports a large change's direction, and not its size. The other quantities are unchecked. No measured shift was compared for Sn.", "limits": "There is no silicon channel, gate metal or fixed charge, and the layer was put at the interface by hand. The potentials have no explicit long-range electrostatics. PET-MAD's energies favour large dipoles more than r²SCAN's do, so it probably exaggerates differences between layers. The slab's free faces can set its gap. The melt's height is fixed by an assumed volume for each oxide, which the added thickness mostly repeats.", "note": "This is one small glass. Its step scatters from glass to glass by 0.6 to 1.2 V, depending on the layer, so only the mean of many is a prediction. A state's shares are as the DFT code divides it among the atoms, and another division would give other shares.", "zero_of_the_shifts": "The blank only adds HfO₂ to HfO₂, which should shift nothing, yet its vacuum step lies 0.26 ± 0.05 V from that of the stack with no layer, for an unknown cause. So the zero of these shifts is unsure by about that much, and those from the blank were mostly more negative than the measured ones. This layer's mean shift is negative from the blank and positive from the stack with no layer, so the calculation doesn't show which way it moves a threshold.", "threshold_shift_of_all_cells_V": {"mean": -0.155, "standard_error": 0.073, "cells": 118, "mean_from_the_stack_with_no_layer": 0.145}, "r2SCAN": {"vacuum_step_hafnia_less_silica_eV": -1.671, "slab_gap_eV": 3.997, "highest_filled_state_shares": {"O": 0.96, "Si": 0.01, "Hf": 0.01, "Ta": 0.02, "Sn": 0.0}, "lowest_empty_state_shares": {"O": 0.36, "Si": 0.0, "Hf": 0.1, "Ta": 0.52, "Sn": 0.03}, "threshold_shift_V": 0.171, "largest_force_left_eV_per_angstrom": 0.107, "dopants": {"Sn": {"effective_coordination_number": 4.79, "oxygen_bond_angstrom": 1.994, "share_of_its_oxygens_on_Si": 0.3, "share_of_its_oxygens_on_Hf": 0.5}, "Ta": {"effective_coordination_number": 5.02, "oxygen_bond_angstrom": 1.945, "share_of_its_oxygens_on_Si": 0.29, "share_of_its_oxygens_on_Hf": 0.61}}, "Si_O_Si_bridges": 41, "oxygens_on_one_Si": 14, "O_O_bonds": 0}, "structure_from_the_learned_potentials": {"cell_angstrom": [10.5, 10.5, 30.0], "elements": "O Si O O O O Si O O O Si O O O Si O O Si O Si O Si O O O Si O Si Si O Si Si O O O O Si O O O O O Si O O O O O Si Si Si Si O O O O O O O O Si O O Si Si Si O O Si O Si O O Hf O Hf Hf Hf Hf O Hf O Hf Hf O O Hf O Hf O Hf O Hf O O Hf O O O Hf O Hf O O O O O O O O O O Hf O O O O O O O O O O O Hf Hf Hf O Hf O O Hf O O O O Hf O Hf O Hf O O O O O O O Ta O O O O O Ta Ta Ta O Ta O O Ta O Sn O O Sn O O O O", "tags": "010100001001101001000101011101000010001111011110110101011011111010010011112211221221121212112222111112212221122121222111122212211112121112222121111111111111111111111111111", "positions_angstrom": [[2.121, 7.28, 5.425], [6.645, 9.544, 9.805], [10.264, 1.556, 8.16], [5.811, 5.517, 13.815], [2.691, 8.242, 7.914], [8.355, 8.876, 6.979], [4.831, 10.38, 6.308], [0.05, 10.174, 6.199], [6.34, 1.688, 12.055], [6.27, 8.581, 8.547], [0.687, 0.964, 6.936], [3.358, 8.458, 11.097], [1.158, 2.436, 10.318], [10.127, 7.461, 5.796], [3.207, 7.622, 12.495], [0.096, 8.623, 8.212], [5.405, 4.219, 6.574], [5.686, 4.548, 10.088], [1.073, 3.748, 7.764], [0.381, 2.865, 8.919], [3.674, 9.359, 5.73], [6.928, 5.772, 12.649], [3.021, 3.514, 5.902], [7.934, 8.816, 10.46], [0.8, 4.905, 5.441], [2.735, 2.952, 14.566], [3.125, 1.386, 14.66], [6.479, 1.602, 13.689], [0.868, 6.426, 6.008], [3.502, 3.656, 15.808], [1.425, 3.586, 6.189], [3.498, 0.993, 8.531], [4.831, 1.484, 5.834], [4.603, 10.494, 7.901], [6.941, 0.631, 9.546], [6.742, 6.724, 6.817], [9.913, 8.779, 6.749], [4.023, 2.496, 8.133], [3.405, 0.566, 10.075], [1.805, 4.827, 11.171], [0.557, 9.675, 11.17], [7.258, 7.35, 12.666], [6.857, 8.356, 7.061], [4.309, 4.065, 10.8], [3.694, 6.1, 12.333], [6.622, 3.21, 9.877], [6.488, 5.48, 11.131], [1.055, 6.288, 7.627], [3.247, 4.623, 11.879], [8.323, 8.301, 11.955], [1.317, 7.613, 8.517], [0.664, 8.06, 11.425], [0.813, 2.128, 5.786], [9.701, 7.465, 11.774], [2.126, 0.716, 7.679], [3.587, 0.003, 12.616], [10.321, 3.803, 12.433], [6.137, 9.443, 6.065], [8.753, 1.776, 10.994], [1.238, 7.333, 10.088], [3.953, 9.965, 11.145], [10.044, 4.054, 9.738], [2.91, 6.898, 19.9], [5.452, 5.758, 7.188], [7.154, 1.85, 10.625], [3.242, 7.932, 6.396], [4.287, 6.706, 6.581], [5.512, 9.63, 10.936], [4.372, 2.923, 6.59], [5.309, 5.519, 8.794], [0.548, 3.849, 11.02], [8.517, 9.651, 12.827], [2.473, 1.75, 18.902], [6.041, 3.193, 20.364], [2.586, 3.608, 22.554], [4.336, 5.022, 23.04], [4.433, 5.671, 19.014], [5.014, 6.606, 15.33], [4.335, 10.27, 23.054], [6.09, 6.134, 22.76], [6.205, 8.781, 20.475], [9.584, 3.605, 22.558], [0.835, 5.02, 23.04], [2.453, 8.726, 20.434], [0.9, 4.893, 20.901], [2.585, 0.882, 22.758], [9.471, 9.07, 20.459], [4.334, 8.896, 24.525], [4.256, 0.657, 19.025], [7.832, 3.647, 24.513], [0.652, 1.057, 19.231], [9.849, 2.432, 18.529], [9.586, 2.354, 24.142], [2.585, 8.856, 22.57], [4.332, 3.65, 24.511], [0.837, 10.268, 23.054], [5.696, 2.772, 14.558], [2.354, 4.733, 18.836], [7.996, 2.45, 20.199], [9.61, 3.651, 20.362], [5.549, 9.474, 18.675], [7.838, 5.02, 23.043], [0.835, 6.454, 24.571], [2.974, 6.836, 15.503], [4.336, 1.211, 24.57], [6.083, 3.61, 22.556], [6.083, 8.858, 22.57], [7.758, 10.095, 20.949], [4.311, 4.63, 20.873], [0.836, 1.21, 24.572], [0.838, 3.649, 24.511], [7.029, 2.707, 16.889], [2.586, 7.601, 24.149], [4.498, 3.539, 18.476], [7.841, 6.454, 24.574], [9.585, 0.877, 22.762], [6.088, 0.883, 22.76], [2.701, 9.56, 18.614], [5.681, 6.94, 20.046], [6.146, 1.466, 19.156], [0.75, 2.366, 20.71], [9.587, 6.132, 22.756], [9.584, 8.854, 22.569], [4.336, 6.456, 24.569], [7.96, 1.464, 18.234], [7.834, 10.268, 23.056], [6.086, 2.358, 24.141], [7.944, 4.824, 20.985], [2.667, 3.307, 20.387], [2.323, 9.495, 15.563], [4.274, 2.043, 20.674], [2.586, 2.359, 24.139], [4.283, 9.766, 20.852], [2.584, 6.135, 22.755], [4.528, 1.204, 17.056], [4.462, 7.006, 17.489], [7.224, 4.085, 15.012], [7.836, 1.209, 24.575], [9.587, 7.601, 24.149], [0.836, 8.896, 24.525], [6.088, 7.603, 24.151], [8.093, 7.641, 20.676], [7.831, 8.894, 24.527], [9.517, 10.344, 18.881], [4.651, 9.081, 16.145], [3.111, 3.608, 13.128], [0.861, 10.138, 20.84], [9.675, 5.404, 19.037], [6.516, 8.848, 17.045], [8.035, 4.768, 13.256], [1.354, 7.2, 17.686], [7.539, 10.38, 16.964], [1.596, 7.693, 12.712], [4.136, 8.235, 13.696], [5.018, 2.97, 16.76], [1.038, 6.098, 19.214], [9.949, 2.982, 14.071], [8.007, 2.12, 14.052], [2.823, 8.159, 16.773], [0.008, 1.226, 13.562], [1.156, 3.198, 14.831], [3.921, 10.17, 14.485], [5.775, 0.249, 14.264], [7.689, 6.157, 19.443], [0.535, 7.681, 20.252], [6.673, 7.648, 15.583], [9.768, 0.398, 11.979], [7.568, 7.717, 18.141], [6.403, 4.743, 18.974], [5.804, 4.926, 16.263], [9.158, 3.911, 15.508]]}, "structure_after_r2SCAN": {"cell_angstrom": [10.5, 10.5, 30.0], "elements": "O Si O O O O Si O O O Si O O O Si O O Si O Si O Si O O O Si O Si Si O Si Si O O O O Si O O O O O Si O O O O O Si Si Si Si O O O O O O O O Si O O Si Si Si O O Si O Si O O Hf O Hf Hf Hf Hf O Hf O Hf Hf O O Hf O Hf O Hf O Hf O O Hf O O O Hf O Hf O O O O O O O O O O Hf O O O O O O O O O O O Hf Hf Hf O Hf O O Hf O O O O Hf O Hf O Hf O O O O O O O Ta O O O O O Ta Ta Ta O Ta O O Ta O Sn O O Sn O O O O", "tags": "010100001001101001000101011101000010001111011110110101011011111010010011112211221221121212112222111112212221122121222111122212211112121112222121111111111111111111111111111", "positions_angstrom": [[2.121, 7.28, 5.425], [6.654, 9.604, 9.767], [10.264, 1.556, 8.16], [5.85, 5.724, 13.775], [2.691, 8.242, 7.914], [8.355, 8.876, 6.979], [4.831, 10.38, 6.308], [0.05, 10.174, 6.199], [6.377, 1.8, 12.029], [6.27, 8.581, 8.547], [0.687, 0.964, 6.936], [3.335, 8.587, 11.111], [1.146, 2.469, 10.338], [10.127, 7.461, 5.796], [3.214, 7.741, 12.501], [0.096, 8.623, 8.212], [5.405, 4.219, 6.574], [5.732, 4.603, 10.092], [1.073, 3.748, 7.764], [0.381, 2.865, 8.919], [3.674, 9.359, 5.73], [6.973, 5.921, 12.606], [3.021, 3.514, 5.902], [7.978, 8.938, 10.41], [0.8, 4.905, 5.441], [2.731, 3.152, 14.548], [3.166, 1.6, 14.655], [6.503, 1.783, 13.667], [0.868, 6.426, 6.008], [3.527, 3.94, 15.722], [1.425, 3.586, 6.189], [3.498, 0.993, 8.531], [4.831, 1.484, 5.834], [4.603, 10.494, 7.901], [6.915, 0.7, 9.508], [6.742, 6.724, 6.817], [9.913, 8.779, 6.749], [4.023, 2.496, 8.133], [3.408, 0.635, 10.075], [1.864, 4.899, 11.04], [0.604, 9.78, 11.164], [7.272, 7.501, 12.595], [6.857, 8.356, 7.061], [4.375, 4.139, 10.84], [3.696, 6.222, 12.302], [6.658, 3.276, 9.842], [6.551, 5.555, 11.102], [1.055, 6.288, 7.627], [3.265, 4.742, 11.835], [8.356, 8.444, 11.912], [1.317, 7.613, 8.517], [0.691, 8.162, 11.417], [0.813, 2.128, 5.786], [9.72, 7.588, 11.761], [2.126, 0.716, 7.679], [3.652, 0.191, 12.572], [10.38, 3.97, 12.392], [6.137, 9.443, 6.065], [8.773, 1.834, 10.927], [1.253, 7.392, 10.098], [3.987, 10.06, 11.135], [10.056, 4.089, 9.703], [2.876, 7.286, 19.844], [5.452, 5.758, 7.188], [7.173, 1.914, 10.587], [3.242, 7.932, 6.396], [4.287, 6.706, 6.581], [5.53, 9.678, 10.911], [4.372, 2.923, 6.59], [5.309, 5.519, 8.794], [0.585, 3.938, 10.965], [8.555, 9.791, 12.786], [2.451, 2.117, 18.876], [6.008, 3.566, 20.322], [2.561, 4.029, 22.493], [4.311, 5.444, 22.979], [4.404, 6.048, 18.986], [5.026, 6.847, 15.251], [4.311, 10.691, 22.992], [6.065, 6.556, 22.698], [6.184, 9.176, 20.42], [9.56, 4.026, 22.497], [0.811, 5.441, 22.979], [2.427, 9.12, 20.364], [0.848, 5.314, 20.844], [2.561, 1.304, 22.696], [9.458, 9.473, 20.405], [4.31, 9.317, 24.464], [4.233, 1.018, 18.983], [7.807, 4.068, 24.451], [0.62, 1.484, 19.192], [9.797, 2.846, 18.495], [9.562, 2.775, 24.08], [2.56, 9.278, 22.509], [4.307, 4.072, 24.449], [0.812, 10.689, 22.992], [5.735, 2.991, 14.5], [2.334, 5.11, 18.804], [7.965, 2.844, 20.187], [9.571, 4.062, 20.303], [5.538, 9.821, 18.613], [7.813, 5.442, 22.982], [0.81, 6.876, 24.509], [2.98, 7.051, 15.466], [4.312, 1.633, 24.509], [6.058, 4.031, 22.495], [6.058, 9.279, 22.509], [7.733, 10.493, 20.878], [4.284, 5.026, 20.826], [0.812, 1.631, 24.51], [0.814, 4.07, 24.449], [7.014, 3.005, 16.865], [2.561, 8.023, 24.088], [4.466, 3.904, 18.451], [7.816, 6.875, 24.512], [9.561, 1.298, 22.701], [6.063, 1.304, 22.698], [2.704, 9.9, 18.55], [5.666, 7.327, 19.988], [6.124, 1.824, 19.136], [0.718, 2.785, 20.665], [9.562, 6.554, 22.694], [9.559, 9.275, 22.507], [4.311, 6.877, 24.508], [7.945, 1.798, 18.239], [7.81, 10.689, 22.994], [6.061, 2.779, 24.079], [7.936, 5.254, 20.926], [2.653, 3.688, 20.342], [2.306, 9.678, 15.404], [4.249, 2.435, 20.64], [2.562, 2.78, 24.078], [4.264, 10.165, 20.791], [2.56, 6.556, 22.693], [4.509, 1.551, 17.038], [4.456, 7.318, 17.416], [7.261, 4.284, 14.992], [7.811, 1.63, 24.514], [9.563, 8.022, 24.088], [0.811, 9.317, 24.464], [6.063, 8.025, 24.09], [8.076, 8.05, 20.578], [7.806, 9.316, 24.465], [9.485, 10.762, 18.841], [4.599, 9.416, 16.13], [3.071, 3.751, 13.087], [0.84, 10.55, 20.782], [9.642, 5.805, 18.958], [6.49, 9.207, 16.966], [8.091, 4.942, 13.238], [1.312, 7.529, 17.594], [7.524, 10.728, 16.93], [1.606, 7.794, 12.72], [4.168, 8.39, 13.666], [5.02, 3.31, 16.744], [1.008, 6.48, 19.15], [9.955, 3.162, 14.024], [8.04, 2.286, 14.018], [2.812, 8.414, 16.687], [0.034, 1.404, 13.516], [1.151, 3.336, 14.841], [3.928, 10.386, 14.431], [5.807, 0.444, 14.275], [7.656, 6.55, 19.368], [0.51, 8.099, 20.144], [6.616, 7.984, 15.514], [9.824, 0.525, 11.951], [7.553, 8.063, 18.038], [6.376, 5.117, 18.93], [5.84, 5.193, 16.212], [9.192, 4.077, 15.485]]}, "run_times": ["melt and quench of 2 cells with the learned potential PET-MAD, 64 runs (171 atoms): 2,475 to 5,397 s each on 4 vCPUs (AMD EPYC, Intel Xeon).", "r²SCAN relaxation, 128 runs (171 atoms): 139 to 2,448 s each on 16 vCPUs (AMD EPYC, Intel Xeon).", "HSE06 single point, 4 runs (171 atoms): 484 to 1,053 s each on 16 vCPUs (AMD EPYC, Intel Xeon)."]}